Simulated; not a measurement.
{"formula": "K3B3O4(OH)4·2H2O", "space_group": "Cmc2_1", "property": "effective masses", "method": {"name": "r²SCAN without spin–orbit coupling or phonons, as the bare bands' conductivity masses, averaged over each edge's carriers at 300 K", "program": "The DFT code and BoltzTraP2 26.3.1", "known_error": "We have no test on bands as narrow as its holes', whose masses depend strongly on the functional, and whose real carriers often hop as small polarons, while in our tests the electrons' masses of 12 semiconductors were 8% off HSE06's."}, "notes": ["A carrier's mass is the harmonic mean over directions.", "The distance to the next band is the least at one k-point, among the states within 0.1 eV of the edge.", "A density-of-states mass gives the effective density of states at 300 K, and can lie under the conductivity mass where a band isn't parabolic.", "Values are capped at 50 mₑ. A heavier mass is only rough, and the interpolation's noise can make it far too light.", "Coordinates of k are in the reciprocal axes of the conventional cell.", "The remaining notes are on the crystal's structure and ground state.", "The gap in r²SCAN is typically 20 to 30% too narrow, by our tests."], "structure": {"cell": {"a": 13.612, "b": 7.797, "c": 8.989}, "sites": [["K", "4a", 0, 0.0623, 0], ["K", "8b", 0.2116, 0.4519, 0.0077], ["H", "8b", 0.0776, 0.272, 0.5356], ["H", "8b", 0.1007, 0.2225, 0.7596], ["H", "8b", 0.1601, 0.0484, 0.77], ["H", "8b", 0.2321, 0.2184, 0.2403], ["B", "4a", 0, 0.4779, 0.7421], ["B", "8b", 0.092, 0.2522, 0.3052], ["O", "4a", 0, 0.1685, 0.2745], ["O", "4a", 0, 0.3115, 0.697], ["O", "8b", 0.0882, 0.438, 0.2657], ["O", "8b", 0.1249, 0.2319, 0.4616], ["O", "8b", 0.1592, 0.1672, 0.8077], ["O", "8b", 0.169, 0.1677, 0.2122]], "relaxed_in": "r²SCAN", "starting_structure": "a measured one from the Crystallography Open Database"}, "values": {"electron_mass_mₑ": 0.62, "electron_masses_by_direction_mₑ": {"along c": 0.52, "along b": 0.66, "along a": 0.72}, "electron_density_of_states_mass_mₑ": 0.61, "effective_density_of_conduction_states_at_300_K_per_cm3": 1.2e+19, "conduction_bottom_at": "Γ", "distance_to_the_next_conduction_band_eV": 1.42, "hole_mass_mₑ": 20, "hole_masses_by_direction_mₑ": {"along c": 8.7, "along b": "over 50", "along a": "over 50"}, "hole_density_of_states_mass_mₑ": 14, "effective_density_of_valence_states_at_300_K_per_cm3": 1.3e+21, "valence_top_at": "near k = (1, 0.33, 0)", "distance_to_the_next_valence_band_eV": 0.0}, "ground_state": {"method": "r²SCAN", "program": "dft", "energy_above_hull_meV_per_atom": 0, "magnetic_order": "none"}, "notes_on_the_results": {"notes": ["Holes, whose edge lies at a point near k = (1, 0.33, 0): 8.72 mₑ along c, 54 along b and 59 along a, with a harmonic mean of 20.0. Their density-of-states mass, with all bands and valleys, is 14.2 mₑ. At the edge's own wavevector, the next band lies 0.14 eV lower. Among the states within 0.1 eV of the edge, that vertical distance falls to zero."]}, "run_times": {"this_property": ["r²SCAN single point with band energies, 5 runs (48 atoms, 3×3×3 k-mesh): from 20 s (bands at 30 k-points) to 2.8 min (bands at 320 k-points) on 16 vCPUs (AMD EPYC), summing to 6.0 min.", "r²SCAN single point with band energies (48 atoms, 3×3×3 k-mesh, bands at 1 k-point): 32 s on 4 vCPUs (AMD EPYC).", "BoltzTraP2, band interpolation and Boltzmann transport (48 atoms, 8 bands, 138 irreducible k-points): 5 s on 4 vCPUs (AMD EPYC).", "Together these used 98 vCPU-minutes."]}}